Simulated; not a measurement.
{"formula": "Fr2PuBr6", "space_group": "Fm-3m", "property": "orbital make-up of the electronic states", "method": {"name": "r²SCAN+U (U = 1 eV on Pu), with Löwdin's projections of the states", "program": "dft", "known_error": "We haven't tested it with a U on an f shell, and without a U another choice of orbitals often changes a share by 10 to 60% of itself, and typically moves a centre by 0.1 eV, or by 0.3 for an early metal's d and 0.7 for a metal's p."}, "notes": ["The DFT code projects the states on free atoms' orbitals, made orthogonal by Löwdin's method, and our own script averages over energy, so counts and shares are approximate.", "A shell's centre is the mean energy of the middle 80% of its filled states, over all its element's atoms, and its marks are the means around their 10% and 90% points. Its count includes its share of the bonds, so a formally empty shell has one too.", "Energies are from the valence-band top, and states are counted down to −12 eV, or −17 for Pu 6d and Br 4p. A shell may have gaps between its marks, so its centre is a mean and needn't be a level. Weight in a distant band can pull a mark far out, and the centre too.", "The U lowers the filled states of the shell that it acts on and raises the empty ones, so these figures depend on its size.", "In reality the 5f states of Pu are much changed by spin–orbit coupling and by correlation, which are left out, so their figures are only a rough guide.", "The shares of the highest filled and the lowest empty state are means over any states that are degenerate with them. Those within 0.3 eV can differ, since a flatter band nearby can outweigh that state.", "The rest of the states lies in shells that aren't named, such as most elements' outer s, or in no orbital, as between the atoms. Most metals' empty p shells aren't projected on, so their neighbours' counts and shares take in part of that weight.", "The d shell of Pu is wide enough to take in part of the neighbours' states, so its weight in the filled states can be too high.", "These states are calculated without spin–orbit coupling, which would split Br 4p.", "The remaining notes are on the crystal's structure and ground state.", "Nearly all the compounds of Fr from which the hull is built are copies of like elements' compounds, so a missing competing phase is likelier than usual.", "r²SCAN+U can choose the wrong magnetic order, or give one to a crystal that really has none."], "caution": "The crystal's structure or ground state is in some doubt; see the notes after the results.", "structure": {"cell": {"a": 11.285}, "sites": [["Fr", "8c", 0.25, 0.25, 0.25], ["Pu", "4a", 0, 0, 0], ["Br", "24e", 0.2449, 0, 0]], "relaxed_in": "r²SCAN+U (U = 1 eV on Pu)", "starting_structure": "a guess, made by putting other elements into another crystal's structure, with its cell estimated from like compounds, by learned potentials and a fit to DFT's volumes"}, "values": {"filled_shells": {"Pu 6d": {"electrons_per_atom": 2.4, "centre_eV": null, "lower_mark_eV": null, "upper_mark_eV": -1.5}, "Pu 5f": {"electrons_per_atom": 4.9, "centre_eV": -1.64, "lower_mark_eV": -2.2, "upper_mark_eV": -0.4}, "Br 4p": {"electrons_per_atom": 5.4, "centre_eV": -1.16, "lower_mark_eV": -2.2, "upper_mark_eV": -0.3}}, "shares_within_0.3_eV_of_the_valence_band_top_percent": {"Br 4p": 86, "Pu 5f": 13, "the rest": 1}, "shares_within_0.3_eV_of_the_conduction_band_bottom_percent": {"Pu 5f": 81, "Br 4p": 17, "the rest": 1}, "shares_of_the_highest_filled_state_percent": {"Br 4p": 66, "Pu 5f": 32, "the rest": 1}, "shares_of_the_lowest_empty_state_percent": {"Pu 5f": 92, "Br 4p": 7, "the rest": 1}}, "ground_state": {"method": "r²SCAN+U", "program": "dft", "energy_above_hull_meV_per_atom": 0, "magnetic_order": "antiferromagnetic"}, "notes_on_the_results": {"notes": ["Part of Pu 6d lies far down, among the s bands, which pull its lower mark down to −13.5 eV, and can pull its centre too, which comes out at −4.00 eV, so neither is given as a value.", "The remaining notes are on the crystal's structure and ground state.", "The ground state's moments on plutonium are the spins alone, without the orbital moments that spin–orbit coupling brings. The real moments on plutonium, and their order, may be quite different, or they may vanish.", "The spins lie 7.9 Å or more apart and hardly couple, so they would be paramagnetic at all but the lowest temperatures.", "An order of the f orbitals strains the crystal by up to 1.0% and shifts atoms by up to 0.03 Å, which is averaged out in the structure that is given.", "The electrons with a U may settle in several states, and this is the lowest that a search found in this cell."]}, "run_times": {"this_property": ["r²SCAN+U single point with density of states (18 atoms, 48 k-points, 405-point k-mesh for the density of states, spin-polarised): 2.5 min on 16 vCPUs (Intel Xeon)."]}}